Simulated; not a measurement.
{"material": "amorphous Co₆₄B₂₇Mo₉", "nominal_atomic_percent": {"B": 27.0, "Co": 64.0, "Mo": 9.0}, "how_its_cells_were_made": "The learned potential PET-OMat-S 1.0 cooled 4 melts of about 100 atoms (starting temperature 2900 to 3400 K) at 79 to 93 K/ps, with its pressure corrected to DFT's, to 45% of their starting temperature, and then to 300 K in a few ps. VASP, in r²SCAN at one k-point, with collinear spin from a ferromagnetic start, then relaxed each glass's atoms and volume at 0 K. So fast a quench leaves more disorder than a real glass has, and the composition may really crystallise or unmix.", "cell": "Number 3 of 4. One cell's values scatter about the glass's.", "atoms_in_the_cell": {"B": 27, "Co": 63, "Mo": 9}, "structure": {"method": "A learned potential's quench, relaxed in r²SCAN by VASP.", "cubic_cell_side_angstrom": 9.877, "positions_angstrom": {"B": [[2.43, 9.23, 5.25], [0.35, 5.23, 4.98], [5.45, 0.99, 5.54], [2.15, 4.12, 8.37], [2.06, 3.06, 1.69], [6.3, 0.47, 3.99], [9.52, 1.83, 9.75], [5.19, 9.63, 8.64], [7.58, 4.71, 8.42], [9.81, 0.94, 1.47], [6.44, 7.35, 4.42], [4.43, 2.56, 8.4], [9.58, 1.01, 6.26], [6.71, 7.12, 6.17], [7.93, 3.73, 1.78], [2.35, 6.94, 2.88], [9.57, 9.39, 7.37], [7.34, 3.38, 4.97], [7.41, 8.81, 1.27], [7.39, 0.15, 2.64], [1.16, 9.62, 1.58], [3.43, 6.87, 7.57], [2.08, 9.43, 9.59], [3.61, 1.66, 1.53], [3.49, 8.12, 6.25], [9.61, 8.1, 3.89], [6.21, 0.17, 7.1]], "Co": [[7.85, 8.94, 4.32], [1.8, 6.91, 5.59], [7.32, 6.78, 8.25], [5.37, 7.98, 7.53], [3.79, 3.33, 2.77], [5.57, 8.87, 5.37], [3.8, 4.73, 7.32], [4.75, 5.06, 1.18], [1.29, 3.65, 3.73], [1.53, 8.71, 3.36], [7.11, 9.08, 9.07], [2.32, 5.12, 1.85], [6.4, 4.3, 2.94], [7.52, 3.13, 7.16], [4.92, 4.43, 4.89], [1.64, 1.32, 5.45], [8.11, 3.19, 9.64], [3.65, 0.97, 9.35], [9.35, 2.9, 5.34], [7.48, 1.27, 5.61], [1.86, 1.43, 2.82], [8.58, 7.31, 0.35], [5.03, 6.1, 8.94], [1.03, 4.04, 0.11], [8.76, 4.51, 3.69], [1.3, 0.67, 7.83], [0.55, 6.33, 3.35], [1.86, 8.2, 7.81], [9.17, 8.97, 2.15], [7.75, 2.21, 3.21], [3.68, 7.92, 4.04], [8.97, 4.98, 6.64], [7.11, 5.25, 0.59], [2.74, 2.49, 7.43], [9.76, 2.85, 1.86], [1.55, 1.53, 0.38], [3.89, 7.22, 1.55], [5.27, 2.75, 6.57], [6.99, 5.5, 4.91], [1.33, 5.83, 7.7], [9.3, 5.46, 9.03], [6.1, 7.37, 0.7], [8.38, 1.06, 7.99], [3.38, 3.39, 0.09], [5.17, 6.22, 3.23], [8.87, 6.89, 5.28], [5.77, 8.61, 2.94], [7.76, 8.79, 6.71], [4.6, 6.54, 5.7], [3.3, 2.83, 5.08], [3.1, 9.49, 1.59], [7.88, 0.99, 0.87], [1.62, 4.2, 6.08], [6.15, 1.53, 8.68], [0.43, 9.0, 5.64], [5.66, 2.4, 4.13], [9.49, 7.37, 7.59], [2.93, 5.38, 4.18], [6.16, 5.17, 7.0], [9.44, 5.25, 1.48], [5.75, 3.88, 8.94], [3.76, 8.31, 9.32], [2.81, 5.87, 9.46]], "Mo": [[9.7, 9.36, 9.55], [3.94, 0.56, 3.84], [3.85, 0.33, 6.87], [0.23, 2.96, 7.81], [7.83, 6.81, 2.71], [1.25, 7.41, 0.86], [5.75, 2.6, 1.2], [9.62, 0.84, 3.84], [5.44, 0.1, 0.98]]}}, "density": {"method": "The volume that VASP's r²SCAN gave after the learned potential's quench.", "known_error": "Against 31 measured amorphous metals it was 3% high on average, and its root-mean-square error in a change was 9%.", "g_per_cm3": 8.39}}